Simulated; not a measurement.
{"material": "amorphous SiO₂/largely crystalline HfO₂ with an oxide layer of 50% Cs and 50% Tl", "family": "dipole layers between amorphous silica and largely crystalline hafnia", "design": {"dopant": "Tl", "codopant": "Cs", "share": 50}, "added_cations_1e14_per_cm2": {"Cs": 3.63, "Tl": 3.63}, "method": "Learned potentials made this structure. NEP89 quenched the two films, and PET-MAD relaxed them, and then, with every mass set to 25 u, melted the middle of the stack at 5000 K, held it at 3200 K for 4.5 ps, cooled it to 1400 K in 9 ps and then to 100 K, and relaxed it. r²SCAN at 500 eV (PAW, Γ point, dipole correction) then relaxed it for up to 12 steps, towards 0.12 eV/Å. Atoms tagged 0 stayed where the potentials put them, and those tagged 2 moved as one body. The undoped stacks' and crystalline oxides' values were calculated beforehand in the DFT code, with the same PAW files. A threshold shift is the vacuum step of a blank, which is the same stack with a layer of HfO₂, less this stack's.", "check_against_measurements": "This method missed its check: for six elements, differences between mean shifts were 0.32 V off, where 0.25 was allowed and predicting no change gives 0.44. That supports a large change's direction, and not its size. The other quantities are unchecked. No measured shift was compared for Cs. No measured shift was compared for Tl.", "limits": "There is no silicon channel, gate metal or fixed charge, and the layer was put at the interface by hand. The potentials have no explicit long-range electrostatics. PET-MAD's energies favour large dipoles more than r²SCAN's do, so it probably exaggerates differences between layers. The slab's free faces can set its gap. The melt's height is fixed by an assumed volume for each oxide, which the added thickness mostly repeats.", "note": "This is one small glass. Its step scatters from glass to glass by 0.6 to 1.2 V, depending on the layer, so only the mean of many is a prediction. A state's shares are as the DFT code divides it among the atoms, and another division would give other shares.", "zero_of_the_shifts": "The blank only adds HfO₂ to HfO₂, which should shift nothing, yet its vacuum step lies 0.26 ± 0.05 V from that of the stack with no layer, for an unknown cause. So the zero of these shifts is unsure by about that much, and those from the blank were mostly more negative than the measured ones.", "threshold_shift_of_all_cells_V": {"mean": -1.722, "standard_error": 0.103, "cells": 122, "mean_from_the_stack_with_no_layer": -1.457}, "r2SCAN": {"vacuum_step_hafnia_less_silica_eV": -0.691, "slab_gap_eV": 3.127, "highest_filled_state_shares": {"Si": 0.03, "O": 0.75, "Hf": 0.0, "Cs": 0.02, "Tl": 0.19}, "lowest_empty_state_shares": {"Si": 0.01, "O": 0.3, "Hf": 0.17, "Cs": 0.06, "Tl": 0.47}, "threshold_shift_V": -1.161, "largest_force_left_eV_per_angstrom": 0.074, "dopants": {"Cs": {"effective_coordination_number": 5.61, "oxygen_bond_angstrom": 3.186, "share_of_its_oxygens_on_Si": 0.76, "share_of_its_oxygens_on_Hf": 0.33}, "Tl": {"effective_coordination_number": 3.19, "oxygen_bond_angstrom": 2.576, "share_of_its_oxygens_on_Si": 0.67, "share_of_its_oxygens_on_Hf": 0.42}}, "Si_O_Si_bridges": 44, "oxygens_on_one_Si": 8, "O_O_bonds": 0}, "structure_from_the_learned_potentials": {"cell_angstrom": [10.5, 10.5, 30.0], "elements": "Si Si Si O O O O O Si O O O O O O O O O Si O Si O O O Si O O O O O Si O Si O O Si Si O Si Si Si O O O Si O O O Si O O Si O Si Si O O O O O O O O Si O O O Si Si O Si Si Hf O O Hf Hf O Hf O O O O O O Hf O Hf O Hf Hf O O Hf Hf O O O O Hf O O Hf O O O O Hf Hf Hf O Hf O O O O O Hf O O O O O Hf O Hf Hf O Hf O O O Hf O Hf O O O O O Hf O O O Cs Tl O Tl Cs O Tl O Cs Cs Tl O", "tags": "101000110010010110110100101010110101100011110110011011010001100101011000122122212221121222221212122211121121112211112121112121221111222221211121111111111111", "positions_angstrom": [[4.666, 8.123, 11.43], [5.356, 6.507, 5.965], [5.515, 1.666, 9.328], [4.18, 5.397, 5.804], [1.628, 4.806, 5.733], [1.114, 8.47, 7.899], [4.987, 2.744, 10.402], [4.737, 4.022, 12.643], [8.049, 5.33, 6.177], [6.78, 2.412, 8.63], [4.614, 3.639, 18.776], [6.089, 2.103, 6.113], [2.906, 4.525, 8.028], [5.777, 1.552, 12.551], [0.042, 10.028, 6.101], [1.661, 2.087, 12.816], [5.0, 6.728, 12.249], [6.75, 5.894, 5.372], [2.868, 5.608, 9.234], [5.165, 9.43, 12.204], [1.043, 8.726, 6.307], [5.374, 7.991, 9.96], [2.514, 9.02, 5.748], [9.442, 9.755, 8.433], [0.797, 1.726, 9.567], [4.476, 9.098, 7.651], [3.061, 8.133, 11.283], [7.927, 3.803, 6.686], [8.211, 3.512, 18.901], [8.487, 1.21, 6.882], [0.316, 4.689, 10.44], [1.641, 10.024, 12.497], [0.017, 8.71, 9.057], [0.236, 4.889, 12.057], [3.513, 2.834, 6.092], [4.558, 3.18, 17.153], [1.429, 0.98, 11.721], [0.571, 7.324, 5.647], [4.574, 1.642, 6.465], [4.758, 7.742, 8.485], [5.817, 3.056, 11.797], [10.454, 1.151, 10.887], [6.029, 0.382, 10.194], [7.208, 3.751, 11.779], [0.358, 5.767, 6.086], [0.8, 3.325, 9.772], [0.75, 9.024, 10.415], [5.62, 6.753, 7.548], [9.351, 6.058, 8.612], [1.426, 5.786, 9.969], [9.322, 4.999, 9.834], [4.083, 9.208, 6.071], [3.879, 5.22, 10.433], [1.137, 5.873, 13.044], [9.804, 0.37, 7.305], [9.562, 7.448, 9.385], [4.896, 7.964, 5.346], [0.142, 5.61, 7.706], [4.504, 1.344, 8.069], [7.673, 10.164, 12.392], [2.718, 5.585, 12.831], [0.369, 1.413, 8.009], [4.37, 0.25, 5.647], [4.09, 5.363, 12.026], [9.456, 5.36, 5.35], [0.856, 7.441, 12.561], [3.315, 7.041, 8.652], [1.59, 8.606, 11.71], [6.295, 0.124, 11.825], [8.207, 6.273, 7.498], [3.06, 4.377, 6.405], [7.349, 2.369, 7.094], [6.355, 7.587, 19.449], [9.882, 5.19, 24.598], [6.385, 7.997, 24.653], [8.13, 10.125, 20.486], [1.135, 9.148, 24.222], [9.884, 10.44, 24.599], [8.132, 3.898, 24.227], [8.153, 1.014, 18.968], [1.134, 7.678, 22.832], [1.132, 5.154, 22.64], [2.882, 5.19, 24.593], [3.188, 2.314, 17.183], [1.052, 0.997, 18.978], [2.884, 1.314, 23.123], [7.956, 6.233, 18.962], [8.136, 9.147, 24.226], [6.38, 2.748, 24.654], [6.383, 1.311, 23.129], [1.133, 3.898, 24.221], [8.131, 2.427, 22.84], [7.979, 8.75, 18.905], [2.884, 6.564, 23.123], [8.141, 4.92, 20.492], [4.642, 10.404, 22.641], [4.646, 8.777, 18.933], [2.884, 8.0, 24.649], [4.639, 5.154, 22.642], [4.634, 3.898, 24.224], [2.895, 3.771, 20.644], [9.937, 7.419, 17.123], [1.132, 10.118, 20.49], [8.134, 7.677, 22.837], [6.37, 6.287, 21.014], [6.026, 2.43, 17.13], [8.133, 5.151, 22.643], [2.908, 7.578, 19.432], [9.868, 7.558, 19.035], [2.758, 2.255, 19.226], [4.636, 7.678, 22.835], [9.881, 1.312, 23.126], [2.906, 9.006, 20.841], [6.444, 1.038, 20.958], [1.279, 8.752, 18.908], [6.357, 3.771, 20.645], [8.133, 10.402, 22.644], [6.452, 2.264, 19.251], [6.383, 5.188, 24.6], [9.866, 1.043, 20.992], [1.264, 6.248, 19.003], [4.562, 4.4, 16.114], [1.132, 10.403, 22.639], [9.864, 2.321, 19.426], [9.887, 8.0, 24.65], [4.634, 10.187, 20.53], [4.637, 9.148, 24.224], [1.131, 2.427, 22.832], [1.109, 4.908, 20.495], [4.656, 1.104, 19.131], [6.365, 9.017, 20.858], [9.859, 6.27, 20.856], [6.385, 6.562, 23.127], [4.634, 2.429, 22.834], [9.883, 6.563, 23.125], [6.384, 10.438, 24.602], [2.885, 10.441, 24.592], [9.856, 3.749, 20.842], [2.882, 2.75, 24.647], [2.908, 6.288, 21.008], [4.619, 4.904, 20.499], [2.829, 1.026, 20.94], [9.884, 2.75, 24.651], [9.881, 9.05, 20.58], [1.071, 9.6, 16.104], [3.55, 1.979, 14.186], [2.203, 1.126, 10.221], [3.124, 6.199, 15.902], [9.044, 2.287, 13.24], [1.022, 3.483, 18.962], [7.106, 4.91, 16.62], [4.637, 6.305, 19.028], [6.604, 10.254, 16.101], [8.066, 6.898, 12.126], [10.302, 5.137, 16.638], [0.819, 5.718, 14.575]]}, "structure_after_r2SCAN": {"cell_angstrom": [10.5, 10.5, 30.0], "elements": "Si Si Si O O O O O Si O O O O O O O O O Si O Si O O O Si O O O O O Si O Si O O Si Si O Si Si Si O O O Si O O O Si O O Si O Si Si O O O O O O O O Si O O O Si Si O Si Si Hf O O Hf Hf O Hf O O O O O O Hf O Hf O Hf Hf O O Hf Hf O O O O Hf O O Hf O O O O Hf Hf Hf O Hf O O O O O Hf O O O O O Hf O Hf Hf O Hf O O O Hf O Hf O O O O O Hf O O O Cs Tl O Tl Cs O Tl O Cs Cs Tl O", "tags": "101000110010010110110100101010110101100011110110011011010001100101011000122122212221121222221212122211121121112211112121112121221111222221211121111111111111", "positions_angstrom": [[4.646, 8.116, 11.444], [5.356, 6.507, 5.965], [5.515, 1.661, 9.324], [4.18, 5.397, 5.804], [1.628, 4.806, 5.733], [1.114, 8.47, 7.899], [4.993, 2.738, 10.401], [4.683, 3.996, 12.643], [8.049, 5.33, 6.177], [6.78, 2.412, 8.63], [3.012, 2.84, 18.43], [6.089, 2.103, 6.113], [2.906, 4.525, 8.028], [5.864, 1.544, 12.504], [0.042, 10.028, 6.101], [1.511, 2.154, 12.748], [4.926, 6.717, 12.279], [6.75, 5.894, 5.372], [2.851, 5.609, 9.237], [5.192, 9.415, 12.206], [1.043, 8.726, 6.307], [5.356, 7.965, 9.974], [2.514, 9.02, 5.748], [9.442, 9.755, 8.433], [0.76, 1.748, 9.558], [4.476, 9.098, 7.651], [3.044, 8.193, 11.313], [7.927, 3.803, 6.686], [6.538, 2.697, 18.544], [8.487, 1.21, 6.882], [0.295, 4.705, 10.452], [1.551, 10.067, 12.492], [0.017, 8.71, 9.057], [0.183, 4.936, 12.063], [3.513, 2.834, 6.092], [2.987, 2.362, 16.832], [1.316, 1.007, 11.698], [0.571, 7.324, 5.647], [4.574, 1.642, 6.465], [4.758, 7.742, 8.485], [5.806, 3.068, 11.802], [10.367, 1.154, 10.825], [6.01, 0.357, 10.164], [7.17, 3.821, 11.814], [0.358, 5.767, 6.086], [0.773, 3.344, 9.773], [0.75, 9.034, 10.403], [5.62, 6.753, 7.548], [9.351, 6.058, 8.612], [1.407, 5.796, 9.966], [9.304, 5.0, 9.829], [4.083, 9.208, 6.071], [3.835, 5.209, 10.454], [1.065, 5.908, 13.069], [9.804, 0.37, 7.305], [9.564, 7.447, 9.381], [4.896, 7.964, 5.346], [0.142, 5.61, 7.706], [4.504, 1.344, 8.069], [7.711, 10.106, 12.299], [2.644, 5.568, 12.866], [0.369, 1.413, 8.009], [4.37, 0.25, 5.647], [4.023, 5.342, 12.052], [9.456, 5.36, 5.35], [0.837, 7.477, 12.57], [3.315, 7.041, 8.652], [1.562, 8.643, 11.716], [6.324, 0.1, 11.781], [8.207, 6.273, 7.498], [3.06, 4.377, 6.405], [7.349, 2.369, 7.094], [4.636, 6.765, 19.08], [8.17, 4.322, 24.24], [4.673, 7.129, 24.295], [6.42, 9.28, 20.135], [-0.577, 8.28, 23.864], [8.172, 9.572, 24.241], [6.42, 3.03, 23.869], [6.481, 0.188, 18.636], [-0.578, 6.81, 22.474], [-0.58, 4.286, 22.282], [1.17, 4.323, 24.235], [1.58, 1.547, 16.818], [-0.645, 0.176, 18.605], [1.172, 0.447, 22.765], [6.28, 5.417, 18.581], [6.424, 8.279, 23.868], [4.668, 1.88, 24.296], [4.671, 0.443, 22.77], [-0.579, 3.03, 23.863], [6.419, 1.559, 22.482], [6.252, 7.937, 18.528], [1.172, 5.697, 22.765], [6.45, 4.098, 20.138], [2.93, 9.536, 22.283], [2.905, 7.955, 18.613], [1.172, 7.133, 24.291], [2.927, 4.287, 22.284], [2.922, 3.03, 23.866], [1.201, 2.931, 20.232], [8.284, 6.794, 16.717], [-0.568, 9.293, 20.135], [6.422, 6.81, 22.479], [4.674, 5.448, 20.633], [4.405, 1.509, 16.862], [6.421, 4.283, 22.285], [1.195, 6.76, 19.12], [8.157, 6.763, 18.642], [1.056, 1.429, 18.83], [2.924, 6.811, 22.477], [8.169, 0.444, 22.768], [1.191, 8.16, 20.537], [4.74, 0.171, 20.606], [-0.396, 7.937, 18.568], [4.68, 2.933, 20.318], [6.421, 9.534, 22.286], [4.756, 1.424, 18.934], [4.671, 4.32, 24.242], [8.179, 0.183, 20.641], [-0.456, 5.425, 18.603], [3.144, 3.546, 15.768], [-0.58, 9.536, 22.281], [8.178, 1.488, 19.099], [8.175, 7.132, 24.291], [2.914, 9.354, 20.184], [2.925, 8.28, 23.866], [-0.581, 1.559, 22.474], [-0.599, 4.075, 20.119], [2.931, 0.308, 18.83], [4.656, 8.164, 20.496], [8.162, 5.428, 20.482], [4.673, 5.694, 22.769], [2.922, 1.561, 22.476], [8.171, 5.695, 22.767], [4.672, 9.57, 24.244], [1.173, 9.573, 24.234], [8.159, 2.904, 20.509], [1.17, 1.883, 24.289], [1.173, 5.425, 20.646], [2.931, 4.064, 20.14], [1.1, 0.183, 20.572], [8.172, 1.882, 24.293], [8.168, 8.206, 20.186], [-0.125, 8.897, 15.771], [3.462, 1.569, 13.935], [2.144, 1.136, 10.228], [2.942, 5.817, 15.731], [8.967, 2.158, 13.262], [-0.706, 2.672, 18.579], [5.956, 3.91, 16.369], [2.911, 5.481, 18.676], [5.873, 9.387, 15.844], [7.99, 6.773, 12.121], [9.37, 4.769, 16.099], [0.669, 5.831, 14.604]]}, "run_times": ["melt and quench of 2 cells with the learned potential PET-MAD, 64 runs (156 atoms): 1,880 to 4,487 s each on 4 vCPUs (AMD EPYC, Intel Xeon).", "r²SCAN relaxation, 124 runs (156 atoms): 123 to 1,184 s each on 16 vCPUs (AMD EPYC, Intel Xeon).", "HSE06 single point, 4 runs (156 atoms): 455 to 1,571 s each on 16 vCPUs (AMD EPYC, Intel Xeon)."]}